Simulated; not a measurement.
{"formula": "KBiS2", "space_group": "R-3m", "property": "point defect", "of": {"defect": "Bi vacancy"}, "method": {"name": "HSE06 supercell at one k-point, with the atoms held where r²SCAN+rVV10 left them after a search in PBEsol, and corrected for its size", "program": "VASP 6.6.1, with our DFT code for the band gap and the permittivities, and pydefect 0.10.1 for the correction"}, "notes": ["Charges from +3 to −3 were calculated, in a supercell of 48 atoms whose images lie 11.3 Å apart. There, at one mean-value k-point, away from Γ, VASP relaxed 42 defect structures with PBEsol, and then, with r²SCAN+rVV10, the best at each charge that the defect held. A relaxation stops, often at its first step in the second functional, once it is predicted to gain under 4 meV more in the first or 8 meV in the second, and that gain is counted. One that runs out of steps may have up to 50 meV left. The size correction (after Kumagai and Oba) uses a static permittivity of 8 to 60 by axis.", "At a charge of −1 or above, the vacancy's holes can bond the anions around it in many ways. So further starting structures brought those anions together, or moved one towards the empty site. The most promising new structures, if any, were also relaxed in r²SCAN+rVV10, and count where it finds them clearly lower. A still lower one isn't ruled out.", "The remaining notes are on the crystal's structure and ground state.", "Without spin–orbit coupling, the gap in r²SCAN+rVV10 of a compound of Pb, Bi or Po can be far wider than the real one, as it is in PbTe and Bi₂Te₃.", "With spin–orbit coupling a gap in r²SCAN+rVV10 is usually too narrow, so it needn't be nearer the real one than the gap without."], "caution": "Some of these results are doubtful; see the notes after them.", "values": {"host_band_gap_eV": 2.14, "stable_charges": [3, 1, -3], "further_charges_may_be_stable": true, "transition_levels": [{"charges": "+3/+1", "above_valence_band_eV": 0.79, "below_conduction_band_eV": 1.35}, {"charges": "+1/-3", "above_valence_band_eV": 1.18, "below_conduction_band_eV": 0.96}]}, "structure": {"cell": {"a": 4.105, "c": 22.032}, "sites": [["K", "3a", 0, 0, 0], ["Bi", "3b", 0, 0, 0.5], ["S", "6c", 0, 0, 0.2382]], "relaxed_in": "r²SCAN+rVV10", "starting_structure": "a measured one from the Crystallography Open Database"}, "ground_state": {"method": "r²SCAN+rVV10", "program": "our DFT code", "energy_above_hull_meV_per_atom": 0, "magnetic_order": "none"}, "notes_on_the_results": {"notes": ["VASP then ran HSE06 on six of the defect's structures and on the perfect cell, with the atoms held. Those are the states that were stable in r²SCAN or might become so, and the hybrid hasn't tested any other charge. The valence-band top is the perfect cell's highest level, moved by r²SCAN's step from its k-point to the true top, and the gap of 2.1 eV is HSE06's by our DFT code. These values leave out spin–orbit coupling, which narrows the ground state's gap by 0.55 eV.", "A hybrid can put a charge's structures and spins in another order than r²SCAN+rVV10 does, and tends to favour bonds between anions. So any other one that r²SCAN+rVV10 had relaxed was to be repeated too, if by r²SCAN+rVV10's differences of energy it would come within 0.2 eV of being stable in HSE06, within 0.5 eV at a charge that HSE06 hadn't yet run, or within 0.8 eV where it has more such bonds than r²SCAN+rVV10's choice. One such state at a charge of +2 was left out, since r²SCAN+rVV10 holds its carriers only loosely. It may be stable all the same. No other came so near.", "As the Fermi level rises through the gap, the defect's charge goes from +3 to +1, then −3. (+3/+1) lies 0.79 eV above the valence-band top and 1.35 eV below the conduction-band bottom. It takes more than one electron at once, and there the charge +2 lies at most 0.79 eV higher (which is what a free hole adds to the charge of +1), so the size of any negative U isn't known. (+1/−3) lies 1.18 eV above the valence-band top and 0.96 eV below the conduction-band bottom.", "At a charge of −3, its 6 nearest S (at first 2.85 Å away) move about 0.1 Å outwards. At a charge of +1, one S atom nearby moves 2.6 Å, into the empty site, and then has 2 S at 2.10 Å. At a charge of +3, one S atom nearby moves 3.3 Å, into the empty site, and then has 3 S at 2.07 Å.", "Where this defect's charge is +3, an atom has left its site, or a carrier lies some way off, so the defect has no clear centre. The size correction's point charge is then put at whichever of several places, among the defect's parts, makes the correction largest. One point charge describes so extended a defect only roughly, so that energy and its levels are less sure.", "At a charge of +3 it has in effect become S on Bi's site beside a vacancy of S. No barrier to that change was calculated, so a plain vacancy may persist, with other levels. Only the nearest neighbours are listed, so longer bonds may be left out.", "The study in r²SCAN has these doubts, which the hybrid hasn't tested. With the Fermi level at the conduction-band bottom, K on Bi's site and a distant vacancy of K together may cost less, so there this vacancy may turn into such a pair.", "Separate calculations, on this crystal or similar ones, suggest that, at a charge of −3, the vacancy may have a lower structure than this search found, in which an atom of another element has left its own site for the empty one. So the values that this is estimated to change most aren't given, and others may be off by some tenths of an eV. The other values and notes are for the structures that were found, which may persist behind a barrier that wasn't calculated.", "The remaining notes are on the crystal's structure and ground state.", "Learned potentials relaxed some other structures of this formula and put them higher, and DFT didn't calculate them, so one may still be lower."], "on_the_method": {"known_error": "This sort of defect wasn't checked systematically, but donors' levels deeper than 0.1 eV were 0.3 eV from measured ones on average, and anion vacancies' 0.5 eV."}}, "run_times": {"this_property": ["Our DFT code, r²SCAN single point, 2 runs (4 atoms): 4 s (100 k-points) and 6 s (392 k-points) on 4 vCPUs (AMD EPYC).", "Our DFT code, r²SCAN single point with band energies, 4 runs (4 atoms, 100 k-points): from 4 s (bands at 15 k-points) to 7 s (bands at 69 k-points) on 4 vCPUs (AMD EPYC), summing to 22 s.", "Our DFT code, HSE06 single point with band energies (4 atoms, 100 k-points, bands at 5 k-points): 34 s on 16 vCPUs (AMD EPYC).", "Our DFT code, r²SCAN single point with band energies (4 atoms, 196 k-points, bands at 4 k-points): 7 s on 4 vCPUs (AMD EPYC).", "Our DFT code, r²SCAN DFPT Γ-point phonons, permittivity and Born charges with their ground state (4 atoms, 196 k-points, further k-points of its own for the field's response): 22 s on 4 vCPUs (AMD EPYC).", "Our DFT code, r²SCAN DFPT Γ-point phonons with their ground state (4 atoms, 578 k-points): 13 s on 16 vCPUs (AMD EPYC).", "pydefect, finite-size charge corrections, 57 runs: 2 to 8 s each on 4 vCPUs, summing to 2.5 min.", "Its runs, timed or not, include those on the perfect crystal, and the semilocal search for the defect's structures."]}}